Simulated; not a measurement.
{"series": "Al0.75Sc0.25N with n La on cation sites, in a cell of 48 formula units, as a film at +1% strain", "what_changes": "the number n", "about": "These values are gathered from the members' own records, and the series may have further members that aren't given here. A pair of members is compared in the methods that have both. The methods disagree on it if two put it in opposite orders, each by more than any stated margin, and it's otherwise too close to tell if one is within that margin. Signs are counted likewise. A percentage is null where the mean size is within the margin. Agreement between methods doesn't show that they're right.", "quantities": [{"quantity": "the wurtzite phase's gap, in eV", "methods_and_checks": ["DFT, from structures that the learned potential PET-MAD proposed. Each semilocal functional has its own relaxations, and any other method is a single point on those of r²SCAN+rVV10. A film is a bulk cell, strained from its own composition's stress-free wurtzite phase. The gap counts a defect's level. The nearest checks against measurements follow. The HSE06 gap, against AlScN, AlBN, AlYN and ZnMgO films: 12% off on 13 values (mark 10%); the changes are 39% off; 7 of 8 go the right way. This missed our marks."], "members": [{"member": "n = 0 (Al36Sc12N48)", "r²SCAN+rVV10": 3.71, "r²SCAN": 3.75, "PBEsol": 3.2, "LDA": 3.15, "HSE06": 4.59}, {"member": "n = 4 (Al32Sc12La4N48)", "r²SCAN+rVV10": 2.88, "r²SCAN": 2.92, "PBEsol": 2.49, "LDA": 2.44, "HSE06": 3.71}, {"member": "n = 8 (Al28Sc12La8N48)", "r²SCAN+rVV10": 2.51, "r²SCAN": 2.54, "PBEsol": 2.08, "LDA": 2.12, "HSE06": 3.28}], "agreement": {"margin": 0.03, "all methods": {"on_each_member's_sign": {"agree": 3, "disagree": 0}, "on_each_pair's_order": {"agree": 3, "disagree": 0}}, "r²SCAN against r²SCAN+rVV10": {"on_each_member's_sign": {"agree": 3, "disagree": 0}, "on_each_pair's_order": {"agree": 3, "disagree": 0}, "mean_difference": 0.0367, "mean_absolute_difference_as_percent_of_the_mean_size": 1.2, "mean_absolute_difference_in_changes_between_members_as_percent_of_their_mean_size": 0.8}, "PBEsol against r²SCAN+rVV10": {"on_each_member's_sign": {"agree": 3, "disagree": 0}, "on_each_pair's_order": {"agree": 3, "disagree": 0}, "mean_difference": -0.443, "mean_absolute_difference_as_percent_of_the_mean_size": 14.6, "mean_absolute_difference_in_changes_between_members_as_percent_of_their_mean_size": 10.0}, "LDA against r²SCAN+rVV10": {"on_each_member's_sign": {"agree": 3, "disagree": 0}, "on_each_pair's_order": {"agree": 3, "disagree": 0}, "mean_difference": -0.463, "mean_absolute_difference_as_percent_of_the_mean_size": 15.3, "mean_absolute_difference_in_changes_between_members_as_percent_of_their_mean_size": 14.2}, "HSE06 against r²SCAN+rVV10": {"on_each_member's_sign": {"agree": 3, "disagree": 0}, "on_each_pair's_order": {"agree": 3, "disagree": 0}, "mean_difference": 0.827, "mean_absolute_difference_as_percent_of_the_mean_size": 27.3, "mean_absolute_difference_in_changes_between_members_as_percent_of_their_mean_size": 9.2}}}, {"quantity": "the barrier to uniform reversal by the layered hexagonal structure, in meV per formula unit", "methods_and_checks": ["DFT, from structures that the learned potential PET-MAD proposed. Each semilocal functional has its own relaxations, and any other method is a single point on those of r²SCAN+rVV10. A film is a bulk cell, strained from its own composition's stress-free wurtzite phase. A barrier is its top over the starting state, so it leaves out the larger climb from any lower structure on the way. Barriers have no measured values. The nearest checks against measurements follow, for r²SCAN+rVV10. The steepest slope of a uniform reversal's energy against its polarisation, in stress-free cells, against alloy films' coercive fields: 4.0 times as large on 9 values (mark 50%). This missed our marks. In clamped AlScN it's 6 times. Films switch by nuclei and moving walls. That slope's relative changes, against those of coercive fields: the changes are 39% off; 12 of 14 go the right way. This met our marks."], "members": [{"member": "n = 0 (Al36Sc12N48)", "r²SCAN+rVV10": 215.5, "r²SCAN": 225.4, "PBEsol": 175.9, "LDA": 170.3, "HSE06": 214.1}, {"member": "n = 4 (Al32Sc12La4N48)", "r²SCAN+rVV10": 282.7, "r²SCAN": 288.0, "PBEsol": 237.0, "LDA": 240.3, "HSE06": 278.1}, {"member": "n = 8 (Al28Sc12La8N48)", "r²SCAN+rVV10": 263.5, "r²SCAN": 265.5, "PBEsol": 225.7, "LDA": 227.5, "HSE06": 262.8}], "agreement": {"margin": 2.0, "all methods": {"on_each_member's_sign": {"agree": 3, "disagree": 0}, "on_each_pair's_order": {"agree": 3, "disagree": 0}}, "r²SCAN against r²SCAN+rVV10": {"on_each_member's_sign": {"agree": 3, "disagree": 0}, "on_each_pair's_order": {"agree": 3, "disagree": 0}, "mean_difference": 5.73, "mean_absolute_difference_as_percent_of_the_mean_size": 2.3, "mean_absolute_difference_in_changes_between_members_as_percent_of_their_mean_size": 11.8}, "PBEsol against r²SCAN+rVV10": {"on_each_member's_sign": {"agree": 3, "disagree": 0}, "on_each_pair's_order": {"agree": 3, "disagree": 0}, "mean_difference": -41.0, "mean_absolute_difference_as_percent_of_the_mean_size": 16.2, "mean_absolute_difference_in_changes_between_members_as_percent_of_their_mean_size": 11.8}, "LDA against r²SCAN+rVV10": {"on_each_member's_sign": {"agree": 3, "disagree": 0}, "on_each_pair's_order": {"agree": 3, "disagree": 0}, "mean_difference": -41.2, "mean_absolute_difference_as_percent_of_the_mean_size": 16.2, "mean_absolute_difference_in_changes_between_members_as_percent_of_their_mean_size": 13.7}, "HSE06 against r²SCAN+rVV10": {"on_each_member's_sign": {"agree": 3, "disagree": 0}, "on_each_pair's_order": {"agree": 3, "disagree": 0}, "mean_difference": -2.23, "mean_absolute_difference_as_percent_of_the_mean_size": 0.9, "mean_absolute_difference_in_changes_between_members_as_percent_of_their_mean_size": 5.8}}}, {"quantity": "the barrier on the lowest free path found, in meV per formula unit", "methods_and_checks": ["DFT, from structures that the learned potential PET-MAD proposed. Each semilocal functional has its own relaxations, and any other method is a single point on those of r²SCAN+rVV10. A film is a bulk cell, strained from its own composition's stress-free wurtzite phase. A barrier is its top over the starting state, so it leaves out the larger climb from any lower structure on the way. On a free path the rows of atoms needn't reverse in step, so its barrier depends on the cell's size. The main method is r²SCAN+rVV10. The other methods have only the saddle that is highest in the main one. Barriers have no measured values. The nearest checks against measurements follow, for r²SCAN+rVV10. The steepest slope of a uniform reversal's energy against its polarisation, in stress-free cells, against alloy films' coercive fields: 4.0 times as large on 9 values (mark 50%). This missed our marks. In clamped AlScN it's 6 times. Films switch by nuclei and moving walls. That slope's relative changes, against those of coercive fields: the changes are 39% off; 12 of 14 go the right way. This met our marks."], "members": [{"member": "n = 0 (Al36Sc12N48)", "r²SCAN+rVV10": 71.0, "r²SCAN": 69.3, "PBEsol": 67.4, "LDA": 69.2, "HSE06": 68.6}, {"member": "n = 4 (Al32Sc12La4N48)", "r²SCAN+rVV10": 56.2, "r²SCAN": 53.4, "PBEsol": 53.0, "LDA": 55.6, "HSE06": 52.8}, {"member": "n = 8 (Al28Sc12La8N48)", "r²SCAN+rVV10": 26.9, "r²SCAN": 23.0, "PBEsol": 29.6, "LDA": 31.0, "HSE06": 22.5}], "agreement": {"margin": 2.0, "all methods": {"on_each_member's_sign": {"agree": 3, "disagree": 0}, "on_each_pair's_order": {"agree": 3, "disagree": 0}}, "r²SCAN against r²SCAN+rVV10": {"on_each_member's_sign": {"agree": 3, "disagree": 0}, "on_each_pair's_order": {"agree": 3, "disagree": 0}, "mean_difference": -2.8, "mean_absolute_difference_as_percent_of_the_mean_size": 5.5, "mean_absolute_difference_in_changes_between_members_as_percent_of_their_mean_size": 5.0}, "PBEsol against r²SCAN+rVV10": {"on_each_member's_sign": {"agree": 3, "disagree": 0}, "on_each_pair's_order": {"agree": 3, "disagree": 0}, "mean_difference": -1.37, "mean_absolute_difference_as_percent_of_the_mean_size": 6.2, "mean_absolute_difference_in_changes_between_members_as_percent_of_their_mean_size": 14.3}, "LDA against r²SCAN+rVV10": {"on_each_member's_sign": {"agree": 3, "disagree": 0}, "on_each_pair's_order": {"agree": 3, "disagree": 0}, "mean_difference": 0.567, "mean_absolute_difference_as_percent_of_the_mean_size": 4.2, "mean_absolute_difference_in_changes_between_members_as_percent_of_their_mean_size": 13.4}, "HSE06 against r²SCAN+rVV10": {"on_each_member's_sign": {"agree": 3, "disagree": 0}, "on_each_pair's_order": {"agree": 3, "disagree": 0}, "mean_difference": -3.4, "mean_absolute_difference_as_percent_of_the_mean_size": 6.6, "mean_absolute_difference_in_changes_between_members_as_percent_of_their_mean_size": 4.5}}}, {"quantity": "the polarisation that reverses by the layered hexagonal structure, in μC/cm²", "methods_and_checks": ["DFT, from structures that the learned potential PET-MAD proposed. Each semilocal functional has its own relaxations, and any other method is a single point on those of r²SCAN+rVV10. A film is a bulk cell, strained from its own composition's stress-free wurtzite phase. The nearest checks against measurements follow, for r²SCAN+rVV10. The polarisation, against the remanent one of AlScN, AlBN, AlYN, AlGdN, GaScN and ZnMgO films: 7% off on 15 values (mark 10%); the changes are 37% off; 6 of 6 go the right way. This met our marks."], "members": [{"member": "n = 0 (Al36Sc12N48)", "r²SCAN+rVV10": 110.6, "r²SCAN": 111.2, "PBEsol": 108.8, "LDA": 109.4}, {"member": "n = 4 (Al32Sc12La4N48)", "r²SCAN+rVV10": 105.0, "r²SCAN": 105.3, "PBEsol": 102.9, "LDA": 103.8}, {"member": "n = 8 (Al28Sc12La8N48)", "r²SCAN+rVV10": 98.7, "r²SCAN": 98.7, "PBEsol": 96.6, "LDA": 97.7}], "agreement": {"margin": 0.3, "all methods": {"on_each_member's_sign": {"agree": 3, "disagree": 0}, "on_each_pair's_order": {"agree": 3, "disagree": 0}}, "r²SCAN against r²SCAN+rVV10": {"on_each_member's_sign": {"agree": 3, "disagree": 0}, "on_each_pair's_order": {"agree": 3, "disagree": 0}, "mean_difference": 0.3, "mean_absolute_difference_as_percent_of_the_mean_size": 0.3, "mean_absolute_difference_in_changes_between_members_as_percent_of_their_mean_size": 5.0}, "PBEsol against r²SCAN+rVV10": {"on_each_member's_sign": {"agree": 3, "disagree": 0}, "on_each_pair's_order": {"agree": 3, "disagree": 0}, "mean_difference": -2.0, "mean_absolute_difference_as_percent_of_the_mean_size": 1.9, "mean_absolute_difference_in_changes_between_members_as_percent_of_their_mean_size": 2.5}, "LDA against r²SCAN+rVV10": {"on_each_member's_sign": {"agree": 3, "disagree": 0}, "on_each_pair's_order": {"agree": 3, "disagree": 0}, "mean_difference": -1.13, "mean_absolute_difference_as_percent_of_the_mean_size": 1.1, "mean_absolute_difference_in_changes_between_members_as_percent_of_their_mean_size": 1.7}}}]}